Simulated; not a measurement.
{"material": "LaAl₀.₂₅Sc₀.₇₅O₃/BaHf₀.₂₅Ti₀.₇₅O₃ on LaAl₀.₂₅Sc₀.₇₅O₃(001)", "family": "junctions of perovskite oxides", "design": {"substrate": "LaAl0.25Sc0.75O3", "face": "001", "first": "LaAl0.25Sc0.75O3", "second": "BaHf0.25Ti0.75O3"}, "junction": "LaAl₀.₂₅Sc₀.₇₅O₃/BaHf₀.₂₅Ti₀.₇₅O₃ on LaAl₀.₂₅Sc₀.₇₅O₃(001)", "structure": "perovskite", "substrate": "LaAl₀.₂₅Sc₀.₇₅O₃", "face": "(001)", "method": {"program": "dft", "version": "0.2.0 for most permittivities and relaxations of superlattices", "settings": "PAW at 520 eV. Each layer is relaxed in r²SCAN as a strained bulk crystal. Its band edges are those of a dielectric-dependent hybrid, which is PBE0 with its share of exact exchange set once to the inverse of the layer's electronic permittivity in r²SCAN. r²SCAN adds the shifts from a finer k-mesh and from spin–orbit coupling. The potentials at the atoms of an r²SCAN superlattice line up the two layers, whose middles are held while the interfaces relax, and the barriers are the mean of its two interfaces'."}, "check_against_measurements": {"summary": "The barrier for holes was compared with five measured junctions (Schafranek et al., 2011; Treske et al., 2015; Baniecki et al., 2017; Kim et al., 2019; Hoffmann et al., 2026), which are too few for a verdict. Two of the five are photoemission values that their authors think 0.3 and 0.4 eV too small, and two more junctions were left out since laboratories disagree. Its mean error was 0.58 eV in a value, more than the measured values' mean size of 0.34 eV, and 0.43 eV in a change between two junctions, which beats predicting no change (0.73 eV) only through one of the five. Two barriers calculated as 1.1 eV were measured as 0.16 and 0.30 eV, and one calculated as −0.54 eV as 0.15 eV. HSE06, which hadn't been chosen beforehand, did better on the same five, with 0.37 eV in a value and 0.16 eV in a change. The barrier for electrons did worse than predicting no change, with a mean error of 1.2 eV on six junctions, whose values were derived from valence offsets and gaps, or from tunnelling fits that their authors call underestimates (Kim et al., 2017 and 2019; Cho et al., 2021). Alloys and the gaps are unchecked.", "properties": {"barrier for holes": {"bar": "missed, with too few cases, an error in a change of 0.43 eV, against a bar of 0.35 and 0.73 for predicting no change, and an error in a value of 0.58 eV, against a bar of 0.17", "least_change_taken_as_resolved": "0.75 eV"}}, "failed": {"barrier for electrons": "an error in a change of 0.83 eV, against a bar of 0.13 and 0.27 for predicting no change"}}, "warnings": "An alloy is one small ordered cell, the interfaces are undoped, and the atoms don't vibrate. Whether a layer could be grown, or would relax its strain, separate or take another structure, is untested. Each bulk layer keeps a centre of inversion, so a ferroelectric is calculated unpolarised. The superlattice's free planes can polarise. In five junctions with a titanate, barring their moves in the plane changed the r²SCAN line-up by up to 0.05 eV. Relaxed in the DFT code's r²SCAN, eleven alloys' lattice constants lay from 0.1% below to 0.8% above the interpolated ones, so an alloy's strains can be out by that much. Two B cations in equal amounts are in rock-salt order, whose gap may be far from a random alloy's. The layers share an AO plane at one interface and a BO₂ plane at the other, and the barriers are the mean of the two. Those planes leave no charge even where the cations' valences differ, so any electron gas is left out.", "definitions": "The barrier for electrons is the second layer's conduction edge less the first's, and that for holes is the first's valence edge less the second's. Of the four methods, the last is the result, and the only one that the check against measurements speaks of. The substrate only sets the lattice in the plane. Strain is positive under tension, against a lattice that in an alloy is interpolated linearly between calculated ones.", "barriers_from_the_first_layer_into_the_second_eV": {"r²SCAN": {"electrons": -2.419, "holes": 0.147}, "HSE06": {"electrons": -2.673, "holes": 0.154}, "dielectric-dependent hybrid": {"electrons": -2.766, "holes": -0.053}, "that hybrid with spin–orbit coupling": {"electrons": -2.775, "holes": -0.045}}, "calculated_alignment": "between straddling and staggered, as one barrier is under 0.1 eV", "layers": [{"material": "LaAl₀.₂₅Sc₀.₇₅O₃", "is_an_ordered_model_of_an_alloy": true, "strains_along_the_cell_vectors_in_the_plane_percent": [0.0, 0.0], "principal_strains_in_the_plane_percent": [0.0, 0.0], "strain_along_the_growth_percent": 0.23, "mean_bonds_A": {"Al–O": 1.954, "Sc–O": 2.088}, "mean_B_O_B_angles_degrees": {"in the plane": 152.9, "across the plane": 152.3}, "electronic_permittivity_r2scan": 4.59, "share_of_exact_exchange": 0.218, "orbitals_of_the_edges_r2scan": {"valence": {"O 2p": 0.973, "La 5p": 0.009, "La 5d": 0.009}, "conduction": {"O 2p": 0.034, "Sc 3d": 0.549, "La 5d": 0.137, "La 4f": 0.278}}, "gap_eV": {"r²SCAN": 4.541, "HSE06": 5.86, "dielectric-dependent hybrid": 6.285, "that hybrid with spin–orbit coupling": 6.285}, "structure_before_relaxing_A": {"symbols": ["O", "O", "O", "O", "O", "O", "O", "O", "O", "O", "O", "O", "Al", "Sc", "Sc", "Sc", "La", "La", "La", "La"], "cell": [[5.64, 0.0, 0.0], [0.0, 5.64, 0.0], [0.0, 0.0, 7.977]], "positions": [[1.269, 1.551, -0.199404], [4.089, 1.269, 0.199404], [1.551, 4.371, -0.199404], [4.371, 4.089, 0.199404], [0.28203, 0.0, 1.99425], [2.53797, 2.82, 1.99425], [1.269, 1.551, 4.187904], [4.089, 1.269, 3.789096], [1.551, 4.371, 4.187904], [4.371, 4.089, 3.789096], [-0.28203, 0.0, 5.98275], [3.10203, 2.82, 5.98275], [0.0, 0.0, 0.0], [2.82, 2.82, 0.0], [0.0, 0.0, 3.9885], [2.82, 2.82, 3.9885], [2.82, 0.0, 1.99425], [0.0, 2.82, 1.99425], [2.82, 0.0, 5.98275], [0.0, 2.82, 5.98275]]}, "structure_after_relaxing_A": {"symbols": ["O", "O", "O", "O", "O", "O", "O", "O", "O", "O", "O", "O", "Al", "Sc", "Sc", "Sc", "La", "La", "La", "La"], "cell": [[5.64, 0.0, 0.0], [0.0, 5.64, 0.0], [0.018824, 0.005232, 7.995692]], "positions": [[1.213086, 1.517707, 7.656322], [4.145431, 1.196896, 0.34441], [1.513392, 4.448336, 7.651282], [4.445738, 4.127525, 0.33937], [0.472968, 0.108591, 1.899562], [2.336856, 2.951239, 1.987768], [1.129073, 1.701885, 4.362099], [3.953191, 1.118652, 3.612327], [1.705633, 4.526579, 4.383365], [4.529751, 3.943347, 3.633592], [5.185856, -0.103359, 6.096129], [3.321968, 2.693993, 6.007923], [0.0, 0.0, -0.0], [2.82, 2.82, -0.0], [0.009412, 0.002616, 3.997846], [2.829412, 2.822616, 3.997846], [2.864628, -0.172461, 1.95021], [-0.032105, 2.62513, 1.949117], [2.794196, 0.177693, 6.045481], [0.050929, 3.020101, 6.046574]]}}, {"material": "BaHf₀.₂₅Ti₀.₇₅O₃", "is_an_ordered_model_of_an_alloy": true, "strains_along_the_cell_vectors_in_the_plane_percent": [-1.28, -1.28], "principal_strains_in_the_plane_percent": [-1.28, -1.28], "strain_along_the_growth_percent": 0.92, "mean_bonds_A": {"Hf–O": 2.069, "Ti–O": 1.989}, "mean_B_O_B_angles_degrees": {"in the plane": 180.0, "across the plane": 180.0}, "electronic_permittivity_r2scan": 5.49, "share_of_exact_exchange": 0.182, "orbitals_of_the_edges_r2scan": {"valence": {"O 2p": 1.0}, "conduction": {"Ti 3d": 0.997}}, "gap_eV": {"r²SCAN": 2.269, "HSE06": 3.341, "dielectric-dependent hybrid": 3.466, "that hybrid with spin–orbit coupling": 3.465}, "structure_before_relaxing_A": {"symbols": ["O", "O", "O", "O", "O", "O", "O", "O", "O", "O", "O", "O", "Hf", "Ti", "Ti", "Ti", "Ba", "Ba", "Ba", "Ba"], "cell": [[5.64, 0.0, 0.0], [0.0, 5.64, 0.0], [0.0, 0.0, 8.142587]], "positions": [[1.269, 1.551, -0.20355], [4.089, 1.269, 0.20355], [1.551, 4.371, -0.20355], [4.371, 4.089, 0.20355], [0.282021, 0.0, 2.035647], [2.537979, 2.82, 2.035647], [1.269, 1.551, 4.274843], [4.089, 1.269, 3.867744], [1.551, 4.371, 4.274843], [4.371, 4.089, 3.867744], [-0.282021, 0.0, 6.106941], [3.102021, 2.82, 6.106941], [0.0, 0.0, 0.0], [2.82, 2.82, 0.0], [0.0, 0.0, 4.071294], [2.82, 2.82, 4.071294], [2.82, 0.0, 2.035647], [0.0, 2.82, 2.035647], [2.82, 0.0, 6.106941], [0.0, 2.82, 6.106941]]}, "structure_after_relaxing_A": {"symbols": ["O", "O", "O", "O", "O", "O", "O", "O", "O", "O", "O", "O", "Hf", "Ti", "Ti", "Ti", "Ba", "Ba", "Ba", "Ba"], "cell": [[5.64, 0.0, 0.0], [0.0, 5.64, 0.0], [-4e-06, 1.9e-05, 8.15399]], "positions": [[1.452158, 1.452193, 8.153997], [4.187817, 1.452154, -1.4e-05], [1.452179, 4.187865, 8.154005], [4.187837, 4.187826, -6e-06], [-8e-06, -6e-06, 2.10095], [2.820008, 2.820007, 2.071487], [1.409164, 1.409205, 4.076992], [4.230813, 1.409185, 4.077005], [1.409183, 4.230833, 4.076985], [4.230832, 4.230814, 4.076998], [5.640003, 2.5e-05, 6.053041], [2.819987, 2.820012, 6.082503], [0.0, -0.0, -0.0], [2.82, 2.82, -0.0], [-2e-06, 9e-06, 4.076995], [2.819998, 2.820009, 4.076995], [2.82, 7e-06, 2.08007], [-1e-06, 2.819994, 2.080052], [2.819996, 1.2e-05, 6.073921], [-4e-06, 2.820024, 6.073939]]}}], "superlattice": {"thicknesses_A": {"BaHf₀.₂₅Ti₀.₇₅O₃": 22.4, "LaAl₀.₂₅Sc₀.₇₅O₃": 26.0}, "atoms_held": [1, 3, 6, 8, 11, 14, 17, 20, 23, 26, 29, 31, 34, 36, 39, 42, 45, 48, 51, 53, 56, 59, 63, 66, 70, 73, 76, 79, 82, 85, 89, 92, 95, 98, 102, 105, 108, 111, 115, 118], "structure_before_relaxing_A": {"symbols": ["O", "O", "O", "O", "O", "O", "O", "O", "O", "O", "O", "O", "O", "O", "O", "O", "O", "O", "O", "O", "O", "O", "O", "O", "O", "O", "O", "O", "O", "O", "O", "O", "O", "Hf", "Hf", "Hf", "Ti", "Ti", "Ti", "Ti", "Ti", "Ti", "Ti", "Ti", "Ba", "Ba", "Ba", "Ba", "Ba", "Ba", "Ba", "Ba", "Ba", "Ba", "Ba", "O", "O", "O", "O", "O", "O", "O", "O", "O", "O", "O", "O", "O", "O", "O", "O", "O", "O", "O", "O", "O", "O", "O", "O", "O", "O", "O", "O", "O", "O", "O", "O", "O", "O", "O", "O", "O", "O", "O", "Al", "Al", "Al", "Sc", "Sc", "Sc", "Sc", "Sc", "Sc", "Sc", "Sc", "Sc", "Sc", "La", "La", "La", "La", "La", "La", "La", "La", "La", "La", "La", "La", "La"], "cell": [[5.64, 0.0, 0.0], [0.0, 5.64, 0.0], [0.061167, 0.017056, 48.409472]], "positions": [[1.452162, 1.452174, 7e-06], [1.452158, 1.452193, 8.153997], [1.452154, 1.452212, 16.307987], [4.187813, 1.452173, 8.153976], [4.187809, 1.452192, 16.307966], [1.452183, 4.187846, 1.5e-05], [1.452179, 4.187865, 8.154005], [1.452175, 4.187884, 16.307995], [4.187833, 4.187845, 8.153984], [4.187829, 4.187864, 16.307974], [5.639992, 5.639994, 2.10095], [5.639988, 5.640013, 10.25494], [5.639984, 5.640032, 18.40893], [2.820008, 2.820007, 2.071487], [2.820004, 2.820026, 10.225477], [2.82, 2.820045, 18.379467], [1.409164, 1.409205, 4.076992], [1.40916, 1.409224, 12.230982], [1.409156, 1.409243, 20.384972], [4.230813, 1.409185, 4.077005], [4.230809, 1.409204, 12.230995], [4.230805, 1.409223, 20.384985], [1.409183, 4.230833, 4.076985], [1.409179, 4.230852, 12.230975], [1.409175, 4.230871, 20.384965], [4.230832, 4.230814, 4.076998], [4.230828, 4.230833, 12.230988], [4.230824, 4.230852, 20.384978], [5.640003, 5.640025, 6.053041], [5.639999, 5.640044, 14.207031], [2.819987, 2.820012, 6.082503], [2.819983, 2.820031, 14.236493], [2.819979, 2.82005, 22.390483], [0.0, 0.0, -0.0], [5.639996, 5.640019, 8.15399], [5.639992, 5.640038, 16.30798], [2.819996, 2.820019, 8.15399], [2.819992, 2.820038, 16.30798], [5.639998, 5.640009, 4.076995], [5.639994, 5.640028, 12.230985], [5.63999, 5.640047, 20.384975], [2.819998, 2.820009, 4.076995], [2.819994, 2.820028, 12.230985], [2.81999, 2.820047, 20.384975], [2.82, 5.640007, 2.08007], [2.819996, 5.640026, 10.23406], [2.819992, 5.640045, 18.38805], [5.639999, 2.819994, 2.080052], [5.639995, 2.820013, 10.234042], [5.639991, 2.820032, 18.388032], [2.819996, 5.640012, 6.073921], [2.819992, 5.640031, 14.227911], [5.639996, 2.820024, 6.073939], [5.639992, 2.820043, 14.227929], [5.639988, 2.820062, 22.381919], [1.198957, 1.513835, 24.083026], [1.217781, 1.519067, 32.078718], [1.236605, 1.524299, 40.07441], [4.150126, 1.198256, 24.766806], [4.16895, 1.203488, 32.762498], [4.187774, 1.20872, 40.75819], [4.145431, 1.196896, 0.34441], [1.499263, 4.444464, 24.077986], [1.518087, 4.449696, 32.073678], [1.536911, 4.454928, 40.06937], [4.450433, 4.128885, 24.761766], [4.469257, 4.134117, 32.757458], [4.488081, 4.139349, 40.75315], [4.445738, 4.127525, 0.33937], [0.477663, 0.109951, 26.321958], [0.496487, 0.115183, 34.31765], [0.515311, 0.120415, 42.313342], [2.341551, 2.952599, 26.410164], [2.360375, 2.957831, 34.405856], [2.379199, 2.963063, 42.401548], [1.133768, 1.703245, 28.784495], [1.152592, 1.708477, 36.780187], [1.171416, 1.713709, 44.775879], [3.957886, 1.120012, 28.034723], [3.97671, 1.125244, 36.030415], [3.995534, 1.130476, 44.026107], [1.710328, 4.527939, 28.805761], [1.729152, 4.533171, 36.801453], [1.747976, 4.538403, 44.797145], [4.534446, 3.944707, 28.055988], [4.55327, 3.949939, 36.05168], [4.572094, 3.955171, 44.047372], [5.171727, 5.532769, 22.522833], [5.190551, 5.538001, 30.518525], [5.209375, 5.543233, 38.514217], [5.228199, 5.548465, 46.509909], [3.326663, 2.695353, 30.430319], [3.345487, 2.700585, 38.426011], [3.364311, 2.705817, 46.421703], [5.644695, 5.64136, 24.422396], [5.663519, 5.646592, 32.418088], [5.682343, 5.651824, 40.41378], [2.824695, 2.82136, 24.422396], [2.843519, 2.826592, 32.418088], [2.862343, 2.831824, 40.41378], [2.82, 2.82, 0.0], [5.654107, 5.643976, 28.420242], [5.672931, 5.649208, 36.415934], [5.691755, 5.65444, 44.411626], [2.834107, 2.823976, 28.420242], [2.852931, 2.829208, 36.415934], [2.871755, 2.83444, 44.411626], [2.869323, 5.468899, 26.372606], [2.888147, 5.474131, 34.368298], [2.906971, 5.479363, 42.36399], [5.61259, 2.62649, 26.371513], [5.631414, 2.631722, 34.367205], [5.650238, 2.636954, 42.362897], [2.780067, 0.173821, 22.472185], [2.798891, 0.179053, 30.467877], [2.817715, 0.184285, 38.463569], [2.836539, 0.189517, 46.459261], [0.055624, 3.021461, 30.46897], [0.074448, 3.026693, 38.464662], [0.093272, 3.031925, 46.460354]]}, "structure_after_relaxing_A": {"symbols": ["O", "O", "O", "O", "O", "O", "O", "O", "O", "O", "O", "O", "O", "O", "O", "O", "O", "O", "O", "O", "O", "O", "O", "O", "O", "O", "O", "O", "O", "O", "O", "O", "O", "Hf", "Hf", "Hf", "Ti", "Ti", "Ti", "Ti", "Ti", "Ti", "Ti", "Ti", "Ba", "Ba", "Ba", "Ba", "Ba", "Ba", "Ba", "Ba", "Ba", "Ba", "Ba", "O", "O", "O", "O", "O", "O", "O", "O", "O", "O", "O", "O", "O", "O", "O", "O", "O", "O", "O", "O", "O", "O", "O", "O", "O", "O", "O", "O", "O", "O", "O", "O", "O", "O", "O", "O", "O", "O", "O", "Al", "Al", "Al", "Sc", "Sc", "Sc", "Sc", "Sc", "Sc", "Sc", "Sc", "Sc", "Sc", "La", "La", "La", "La", "La", "La", "La", "La", "La", "La", "La", "La", "La"], "cell": [[5.64, 0.0, 0.0], [0.0, 5.64, 0.0], [0.061167, 0.017056, 48.409472]], "positions": [[1.168855, 1.653127, -0.359647], [1.452158, 1.452193, 8.153997], [1.449715, 1.452914, 16.308605], [4.187813, 1.452173, 8.153976], [4.18494, 1.453623, 16.334234], [1.624923, 4.48947, -0.358218], [1.452179, 4.187865, 8.154005], [1.451393, 4.183688, 16.30128], [4.187833, 4.187845, 8.153984], [4.184627, 4.181825, 16.330012], [5.741119, 5.669579, 2.116316], [5.639988, 5.640013, 10.25494], [5.675445, 5.611783, 18.424284], [2.725851, 2.85081, 2.184271], [2.820004, 2.820026, 10.225477], [2.771313, 2.813403, 18.406162], [1.430069, 1.428134, 4.154551], [1.40916, 1.409224, 12.230982], [1.420896, 1.30657, 20.529357], [4.215677, 1.453086, 4.092108], [4.230809, 1.409204, 12.230995], [4.233397, 1.349307, 20.344347], [1.375831, 4.259178, 4.153729], [1.409179, 4.230852, 12.230975], [1.461467, 4.215235, 20.544945], [4.250428, 4.282804, 4.090612], [4.230828, 4.230833, 12.230988], [4.205421, 4.205973, 20.388517], [5.625756, 5.657226, 6.072821], [5.639999, 5.640044, 14.207031], [2.82934, 2.833171, 6.132986], [2.819983, 2.820031, 14.236493], [2.969316, 2.672173, 22.298494], [-0.044116, 0.0357, 0.023703], [5.639996, 5.640019, 8.15399], [5.63709, 5.640647, 16.337332], [2.819996, 2.820019, 8.15399], [2.810827, 2.823307, 16.290368], [5.655085, 5.541117, 4.121205], [5.639994, 5.640028, 12.230985], [5.597825, 5.725321, 20.486418], [2.804015, 2.715023, 4.10923], [2.819994, 2.820028, 12.230985], [2.837445, 2.920785, 20.388755], [2.829959, 5.598348, 2.162455], [2.819996, 5.640026, 10.23406], [2.808377, 5.661277, 18.395317], [5.622206, 2.786693, 2.161106], [5.639995, 2.820013, 10.234042], [5.63726, 2.831505, 18.401922], [2.823941, 5.618482, 6.114453], [2.819992, 5.640031, 14.227911], [5.633373, 2.801773, 6.114325], [5.639992, 2.820043, 14.227929], [5.664546, 2.859816, 22.447959], [1.3759, 1.378444, 24.222109], [1.217781, 1.519067, 32.078718], [1.242991, 1.523641, 40.055225], [4.253611, 1.237322, 24.631552], [4.16895, 1.203488, 32.762498], [4.192494, 1.224723, 40.731818], [3.93103, 1.136107, 0.117799], [1.56961, 4.450028, 24.101385], [1.518087, 4.449696, 32.073678], [1.52801, 4.451816, 40.050958], [4.455188, 4.186225, 24.663244], [4.469257, 4.134117, 32.757458], [4.474809, 4.155063, 40.729437], [4.526844, 3.957672, 0.108781], [0.451533, 0.057432, 26.329206], [0.496487, 0.115183, 34.31765], [0.511381, 0.123294, 42.256002], [2.390503, 2.97864, 26.377868], [2.360375, 2.957831, 34.405856], [2.370803, 2.9769, 42.363993], [1.128924, 1.718962, 28.734659], [1.152592, 1.708477, 36.780187], [1.173083, 1.72305, 44.704042], [3.953393, 1.111406, 27.991669], [3.97671, 1.125244, 36.030415], [3.998772, 1.15307, 43.972625], [1.724721, 4.533653, 28.798388], [1.729152, 4.533171, 36.801453], [1.748375, 4.560686, 44.718343], [4.57735, 3.911196, 28.062794], [4.55327, 3.949939, 36.05168], [4.571229, 3.967168, 43.991223], [5.392584, 5.640518, 22.397588], [5.193009, 5.542467, 30.509955], [5.209375, 5.543233, 38.514217], [5.24809, 5.566991, 46.362735], [3.325543, 2.687154, 30.419548], [3.345487, 2.700585, 38.426011], [3.330097, 2.723106, 46.366912], [5.726618, 5.620432, 24.435335], [5.663519, 5.646592, 32.418088], [5.679391, 5.658997, 40.383751], [2.839891, 2.81636, 24.38443], [2.843519, 2.826592, 32.418088], [2.860396, 2.838323, 40.392731], [2.845844, 2.860308, 0.019709], [5.654684, 5.643379, 28.403753], [5.672931, 5.649208, 36.415934], [5.702453, 5.667366, 44.304466], [2.850573, 2.833568, 28.399874], [2.852931, 2.829208, 36.415934], [2.865427, 2.859651, 44.363662], [2.866403, 5.511565, 26.282209], [2.888147, 5.474131, 34.368298], [2.905276, 5.492275, 42.322571], [5.64365, 2.650877, 26.352829], [5.631414, 2.631722, 34.367205], [5.650913, 2.655423, 42.316047], [2.799225, 0.119604, 22.43925], [2.799529, 0.180122, 30.457693], [2.817715, 0.184285, 38.463569], [2.843925, 0.252139, 46.375826], [0.062312, 3.023415, 30.449319], [0.074448, 3.026693, 38.464662], [0.064908, 3.049282, 46.367853]]}}, "run_times": ["r²SCAN relaxation of a strained layer in the DFT code, 4 runs (20 atoms): 35 to 97 s each on 16 vCPUs (AMD EPYC, Intel Xeon).", "r²SCAN bands and permittivity of a strained layer in the DFT code, 2 runs (20 atoms): 62 to 208 s each on 16 vCPUs (AMD EPYC, Intel Xeon).", "r²SCAN, HSE06, dielectric-dependent hybrid and spin–orbit levels of a strained layer in the DFT code, 2 runs (20 atoms): 222 to 267 s each on 16 vCPUs (AMD EPYC, Intel Xeon).", "r²SCAN relaxation of the superlattice (120 atoms): 294 s on 16 vCPUs (AMD EPYC)."]}